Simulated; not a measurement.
{"formula": "Ba4BiSbN", "space_group": "I4mm", "property": "relaxed structure and formation energy", "method": {"name": "r²SCAN+rVV10", "program": "dft"}, "notes": ["The values with spin–orbit coupling rest on a further run, with no atom moved and the spins started along c. All the others leave it out.", "The hull is built from a list of measured and predicted phases of these elements, in the same method. Most of those were relaxed by a learned potential and then loosely by DFT, which in a few left the potential's cell as it was.", "Without spin–orbit coupling, which lowers free atoms of Tl, Pb, Bi and Po, the cohesive energy is too high.", "The states at the Fermi level are averaged over about 0.1 eV.", "A label such as Ba1 counts that element's sites, in the structure's order.", "The formation energy is relative to bcc Ba, rhombohedral Bi, rhombohedral Sb and N₂ molecules.", "Our list of phases has no other structure of this formula, so none was compared.", "r²SCAN+rVV10 can give a metal moments that are too large, or that the real one lacks, and can choose the wrong order."], "caution": "Some of these results are doubtful; see the notes after them.", "values": {"formation_energy_eV_per_atom": -1.064, "energy_above_hull_meV_per_atom": 89, "cohesive_energy_eV_per_atom": 3.78, "band_gap_eV": 0.0, "states_at_fermi_level_per_eV_per_atom": 0.45, "unenhanced_sommerfeld_coefficient_mJ_per_K2_per_mol_of_atoms": 1.06, "density_g_per_cm3": 5.76, "volume_Å3_per_atom": 36.82, "magnetic_order": "ferromagnetic", "kind_of_order_is_decided_in_this_method": false, "net_moment_μB_per_formula_unit": 0.72, "formation_energy_with_spin_orbit_eV_per_atom": -1.067, "band_gap_with_spin_orbit_eV": 0.0, "states_at_fermi_level_with_spin_orbit_per_eV_per_atom": 0.39, "dimensions_of_bonding": 3, "is_polar": true, "nearest_neighbours_Å": {"Ba–N": 2.64, "Ba–Sb": 3.54, "Ba–Bi": 3.57}, "neighbours": {"Ba1": "1 N at 3.04 Å, 1 Bi at 3.57 Å and 4 Sb at 3.78 Å", "Ba2": "1 N at 3.18 Å, 1 Sb at 3.54 Å and 4 Bi at 3.78 Å", "Ba3": "2 N at 2.64 Å (179° apart), 2 Sb at 3.65 Å and 2 Bi at 3.70 Å", "Bi": "9 Ba (1 at 3.57, 4 at 3.70 and 4 at 3.78 Å)", "Sb": "9 Ba (1 at 3.54, 4 at 3.65 and 4 at 3.78 Å)", "N": "6 Ba (4 at 2.64, 1 at 3.04 and 1 at 3.18 Å) [NBa₆ octahedron, uneven bonds]"}, "shortest_distances_of_other_pairs_Å": {"Ba–Ba": 3.74}, "lowest_mixture_of_other_formulas": [{"formula": "Ba3BiN", "space_group": "P6_3/mmc", "share_of_atoms": 0.571, "formation_energy_eV_per_atom": -1.087, "structure_is_from": "the Materials Project"}, {"formula": "Ba5Sb4", "space_group": "Cmce", "share_of_atoms": 0.321, "formation_energy_eV_per_atom": -1.316, "structure_is_from": "the Materials Project"}, {"formula": "Ba5Bi4", "space_group": "Cmce", "share_of_atoms": 0.064, "formation_energy_eV_per_atom": -1.187, "structure_is_by_analogy": true}, {"formula": "BaN2", "space_group": "C2/c", "share_of_atoms": 0.043, "formation_energy_eV_per_atom": -0.758, "structure_is_from": "the Materials Project"}], "energy_above_that_mixture_meV_per_atom": 89}, "structure": {"cell": {"a": 5.286, "c": 18.444}, "sites": [["Ba", "2a", 0, 0, 0], ["Ba", "2a", 0, 0, 0.3375], ["Ba", "4b", 0, 0.5, 0.1659], ["Bi", "2a", 0, 0, 0.8063], ["Sb", "2a", 0, 0, 0.5296], ["N", "2a", 0, 0, 0.165]], "relaxed_in": "r²SCAN+rVV10", "before_relaxation": {"source": "a calculated one from the Open Quantum Materials Database", "space_group": "I4mm", "cell": {"a": 5.377, "c": 18.5}, "sites": [["Ba", "2a", 0, 0, 0], ["Ba", "2a", 0, 0, 0.3356], ["Ba", "4b", 0, 0.5, 0.165], ["Bi", "2a", 0, 0, 0.8054], ["Sb", "2a", 0, 0, 0.5289], ["N", "2a", 0, 0, 0.1649]]}}, "notes_on_the_results": {"notes": ["DFT reaches this structure both by itself and after a learned potential has taken the relaxation's first steps. No distortion of lower symmetry was looked for, except any that an order of spins or orbitals brings, so the crystal may be unstable against one.", "The magnetic order is undecided, since the lowest states are too close to rank with confidence."], "on_the_method": {"known_error": "On compounds with a large volume per atom in our tests, it missed measured formation enthalpies by 0.06 eV per atom and volumes by 1.7% on average. Its competing phases and elements may have used any of our builds. Put on one zero, their energies agreed within 0.13 meV per atom in nine of ten, but about one magnetic run in fifty ended in another state."}}, "run_times": {"relaxation_and_ground_state": ["The learned potential PET-MAD, first guess at the structure, which DFT may not use (7 atoms): 18 s on 4 vCPUs (AMD EPYC).", "r²SCAN+rVV10 single point, 7 runs (7 atoms): from 13 s (147 k-points, light settings) to 40 s (200 k-points, spin-polarised, light settings) on 4 vCPUs (Intel Xeon), summing to 2.7 min.", "r²SCAN+rVV10 single point, 6 runs (spin-polarised, light settings): from 18 s (14 atoms, 64 k-points) to 88 s (28 atoms, 128 k-points) on 16 vCPUs (Intel Xeon), summing to 3.8 min.", "r²SCAN+rVV10 relaxation, 4 runs (spin-polarised): from 18 s (7 atoms, 75 k-points, 4 steps) to 2.5 min (28 atoms, 98 k-points, 4 steps) on 16 vCPUs (Intel Xeon), summing to 3.9 min.", "r²SCAN+rVV10 single point with band energies, 2 runs (7 atoms, 392 k-points, spin-polarised): 32 s (bands at 8 k-points) and 33 s (bands at 87 k-points) on 16 vCPUs (Intel Xeon).", "r²SCAN+rVV10 single point with density of states (7 atoms, 64 k-points, 512-point k-mesh for the density of states, spin-polarised): 14 s on 16 vCPUs (Intel Xeon).", "r²SCAN+rVV10+SOC single point with density of states (7 atoms, 64 k-points, 512-point k-mesh for the density of states): 28 s on 16 vCPUs (Intel Xeon).", "Together these used 2.7 vCPU-hours."]}}